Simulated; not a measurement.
{"formula": "FeSi", "space_group": "C2/m", "property": "Bader charges", "method": {"name": "r²SCAN, with Bader's analysis of the density", "program": "our DFT code", "known_error": "In our tests on over 100 crystals, our DFT code's and VASP's mean charges of an element differed by 0.01 e in the median, and by about 0.3 e at most, in perchlorates, where our DFT code's match a calculation with all the electrons."}, "notes": ["A Bader charge is not an oxidation state: in a salt it's usually smaller, and in an alloy it also counts how the atoms share the space.", "Our own script averages the atoms' charges, and gives any maximum of the density on a bond between two like atoms of a non-metal or metalloid to those atoms.", "Electrons between the atoms, as in an electride, count as an atom's unless the density has a maximum there.", "The remaining notes are on the crystal's structure and ground state.", "r²SCAN puts the magnetic metals Cr, Fe and Co too low in energy beside many of their compounds, so one that has been made can seem unstable, most of all where that element is among its competing phases.", "r²SCAN can give a metal moments that are too large, or that the real one lacks, and can choose the wrong order."], "values": {"mean_charges_e": {"Fe": -0.18, "Si": 0.18}, "mean_basin_volumes_Å3": {"Fe": 10.9, "Si": 11.2}}, "structure": {"cell": {"a": 8.219, "b": 2.847, "c": 3.935, "beta": 106.38}, "sites": [["Fe", "4i", 0.1205, 0, 0.3192], ["Si", "4i", 0.38, 0, 0.1722]], "relaxed_in": "r²SCAN", "starting_structure": "a calculated one from the Alexandria database"}, "ground_state": {"method": "r²SCAN", "program": "our DFT code", "energy_above_hull_meV_per_atom": 89, "magnetic_order": "antiferromagnetic"}, "notes_on_the_results": {"notes": ["The remaining notes are on the crystal's structure and ground state.", "The crystal lies 89 meV per atom above another structure of this formula, one from the Materials Project in space group P2_13."]}, "run_times": {"this_property": ["Our DFT code, r²SCAN single point with Bader charges (8 atoms, 1,200 k-points, spin-polarised): 31 s on 16 vCPUs (AMD EPYC)."]}}